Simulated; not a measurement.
{"formula": "Sr2IrNbO6", "space_group": "P2_1/m", "property": "refractive index and optical absorption", "method": {"name": "r²SCAN by independent particles, moved to HSE06's gap, without excitons, local fields, phonons or spin–orbit coupling", "program": "dft", "known_error": "In our tests on 54 crystals with direct gaps over 1.2 eV, it missed the refractive index measured below the gap by 3% on average, while Abbe numbers were about a quarter too high, and absorption near the edge was often only half the measured."}, "notes": ["If p, d or f levels of Ir form a band edge, spin–orbit coupling mixes them, which can brighten a weak or forbidden transition, though not one that parity forbids, and can shrink the spread between polarisations.", "The onsets share the error of HSE06's gap. We have no test on such crystals, and in our tests on nine compounds of Pd, Pt or Ir without moments, none an oxide, fluoride or chloride, HSE06 missed the measured gap by 0.3 eV on average, either way.", "Coordinates of k are in the reciprocal axes of the conventional cell.", "The remaining notes are on the crystal's structure and ground state.", "With spin–orbit coupling a gap in r²SCAN is usually too narrow, so it needn't be nearer the real one than the gap without."], "caution": "Some of these results are doubtful; see the notes after them.", "structure": {"cell": {"a": 5.602, "b": 8.011, "c": 5.639, "beta": 89.75}, "sites": [["Sr", "2e", 0.0011, 0.25, 0.5077], ["Sr", "2e", 0.5069, 0.25, 0.0044], ["Ir", "2a", 0, 0, 0], ["Nb", "2d", 0.5, 0, 0.5], ["O", "2e", 0.5221, 0.25, 0.4586], ["O", "2e", 0.9458, 0.25, 0.0785], ["O", "4f", 0.2452, 0.5092, 0.2641], ["O", "4f", 0.2639, 0.0352, 0.7541]], "relaxed_in": "r²SCAN", "starting_structure": "a calculated one from the Open Quantum Materials Database"}, "values": {"refractive_index_at_long_wavelengths": 2.5, "electronic_permittivity": 6.23, "refractive_index_at_589_nm": 2.75, "refractive_index_at_589_nm_by_polarisation": {"along b": 2.59, "at 43° from a": 2.76, "at 43° from c": 2.88}, "birefringence_at_long_wavelengths": 0.198, "birefringence_at_589_nm": 0.288, "abbe_number": null, "onset_of_direct_absorption_at_1_per_μm_eV": 2.61, "onset_above_band_gap_eV": 0.72, "onset_of_direct_absorption_at_10_per_μm_eV": 3.1, "direct_absorption_at_589_nm_per_μm": 0.21, "efficiency_of_an_ideal_solar_cell_0.5_μm_thick_by_direct_absorption_percent": 9.2}, "ground_state": {"method": "r²SCAN", "program": "dft", "energy_above_hull_meV_per_atom": 31, "magnetic_order": "none"}, "notes_on_the_results": {"notes": ["Every transition is moved up by 0.95 eV, which makes the least direct gap 1.90 eV, as in HSE06. That is also its band gap, to within 0.02 eV.", "The transition across r²SCAN's least direct gap, at the zone-boundary point k = (0.5, 0, 0), is forbidden or nearly so: its Kane energy 2|p|²/m is under 0.01 eV. The first transition at that point whose mean Kane energy is 1 eV or more lies 1.36 eV higher.", "Direct absorption that is under 1 per μm, but can still matter in a thick piece, begins at the least direct gap of 1.90 eV.", "Some polarisation reaches 1 per μm at 2.58 eV, and at 2.80 eV all of them do, a spread of 0.22 eV. The first polarisation lies along b and the last at 43° from c, 90° apart.", "Up to 9 eV, the mean ε₂, smoothed by 0.1 eV, has peaks of 13 at 3.3 eV, 6.7 at 6.4 eV and 5.1 at 7.9 eV.", "Light of 589 nm lies above the direct gap, so the index there is the real part of a complex one, which we haven't tested and which can change fast with the wavelength. The mean index rises by 0.3225 from 656 to 486 nm, for an Abbe number of 5.4, which doesn't count, since the crystal absorbs at or near those wavelengths.", "Sunlight (AM1.5G) offers 17.4 mA/cm² above the band gap of 1.88 eV, of which a film 500 nm thick on a mirror, with no reflection at its front, absorbs 6.4. With only the radiative loss of a perfect absorber with that gap, a film's efficiency would be 9.2%.", "Spin–orbit coupling, which is left out, narrows the least direct gap by 0.16 eV, and may move the onsets by as much. The absorption at 589 nm could then be much stronger.", "The remaining notes are on the crystal's structure and ground state.", "In our tests on compounds of Rh, Ir, Pd, Pt or Au with oxygen or a halogen, so narrow a gap in r²SCAN was typically 45 to 65% narrower than HSE06's, which may itself be too wide."]}, "run_times": {"this_property": ["HSE06 single point with band energies (20 atoms, 64 k-points, bands at 3 k-points): 40 s on 16 vCPUs (AMD EPYC).", "r²SCAN single point with independent-particle optics (20 atoms, 150 k-points, 75-point k-mesh for the optics, 183 bands, k·p interpolation between the k-points): 47 s on 16 vCPUs (AMD EPYC).", "r²SCAN single point with independent-particle optics (20 atoms, 150 k-points, 1 k-point for the optics, 66 empty bands): 17 s on 16 vCPUs (AMD EPYC).", "Together these used 28 vCPU-minutes."]}}